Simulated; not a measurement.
{"formula": "AgBi2InS5", "space_group": "Cmc2_1", "property": "point defect", "of": {"defect": "Ag on Bi's site", "site": ["Bi", "4a", 0, 0.347, 0.2778]}, "method": {"name": "HSE06 supercell at one k-point, with the atoms held where r²SCAN left them after a search in PBEsol, and corrected for its size", "program": "VASP 6.6.1, with our DFT code for the band gap and the permittivities, and pydefect 0.10.1 for the correction"}, "notes": ["Only the nearest neighbours are listed, so longer bonds may be left out.", "The remaining notes are on the crystal's structure and ground state.", "r²SCAN puts Cu's and Ag's filled d levels too high, so such a compound's gap is typically 0.6 to 1.1 eV too narrow, and can close.", "With spin–orbit coupling a gap in r²SCAN is usually too narrow, so it needn't be nearer the real one than the gap without."], "caution": "Some of these results are doubtful; see the notes after them.", "values": {"host_band_gap_eV": 1.86, "stable_charges": null, "transition_levels": [{"charges": "0/-2", "above_valence_band_eV": null, "below_conduction_band_eV": null}]}, "structure": {"cell": {"a": 3.923, "b": 17.691, "c": 12.714}, "sites": [["Ag", "4a", 0, 0.0124, 0], ["Bi", "4a", 0, 0.347, 0.2778], ["Bi", "4a", 0, 0.4047, 0.7338], ["In", "4a", 0, 0.2937, 0.9828], ["S", "4a", 0, 0.0033, 0.6972], ["S", "4a", 0, 0.1453, 0.924], ["S", "4a", 0, 0.2064, 0.329], ["S", "4a", 0, 0.2192, 0.6136], ["S", "4a", 0, 0.4347, 0.9328]], "relaxed_in": "r²SCAN", "starting_structure": "a calculated one from the Alexandria database"}, "ground_state": {"method": "r²SCAN", "program": "our DFT code", "energy_above_hull_meV_per_atom": 46, "magnetic_order": "none"}, "notes_on_the_results": {"notes": ["Charges from 0 to −4 were calculated, in a supercell of 54 atoms whose images lie 10.6 Å apart. There, at one mean-value k-point, away from Γ, VASP relaxed 21 defect structures with PBEsol, and then, with r²SCAN, the best at each charge that the defect held. A relaxation stops, often at its first step in the second functional, once it is predicted to gain under 4 meV more in the first or 8 meV in the second, and that gain is counted. One that runs out of steps may have up to 50 meV left. The size correction (after Kumagai and Oba) uses a static permittivity of 16 to 84 by axis. Of two sites it is on the one that is lowest at a charge of −2, by 0.02 eV in PBEsol. Its other charges were started only there, and on another site its levels may differ.", "VASP then ran HSE06 on three of the defect's structures and on the perfect cell, with the atoms held. Those are the states that were stable in r²SCAN or might become so, with any other spin that lay lowest in PBEsol but that neither of the two could hold, and the hybrid hasn't tested any other charge. The valence-band top is the perfect cell's highest level, moved by r²SCAN's step from its k-point to the true top, and the gap of 1.9 eV is HSE06's by our DFT code. These values leave out spin–orbit coupling, which narrows the ground state's gap by 0.33 eV.", "As the Fermi level rises through the gap, the defect's charge seems to go from 0 to −2. (0/−2) isn't settled: at a charge of −1, its hole might trap itself in so polar a crystal, and no distortion that would trap it was calculated. Whatever that state's energy, the charges 0 and −2 cross 0.65 eV above the valence-band top and 1.22 eV below the conduction-band bottom. The charge of 0 may not be stable at all, since the state at a charge of −1 may lie lower. No positive state was found to be stable in the gap.", "Counting from the valence-band top, the study from r²SCAN's energies, in the same gap, has (0/−2) unsettled at 0.52 eV.", "At a charge of −2, it has 3 S at 2.49 to 2.64 Å, where Bi had 5 S at 2.57 to 3.09 Å (of which 2 S are now 3.68 to 3.86 Å away), and lies 0.8 Å off the site. At a charge of 0, it has 4 S at 2.51 to 2.67 Å, where Bi had 5 S at 2.57 to 3.09 Å (of which 2 S are now 3.29 to 4.28 Å away), and lies 1.5 Å off the site, and one S atom has moved 1.5 Å towards the defect's site, and two S have formed a bond of 2.08 Å.", "Where Ag has a partly filled d or f shell, its levels are less sure, since its structures and spins come from semilocal functionals, and a hybrid too can misplace such a shell. No run was made at a positive charge, since the search stops where PBEsol shows no level of the defect's own for more holes, so such a state isn't ruled out. Not every starting structure settled in the search for a distortion that traps a hole at a charge of −4, so a lower state at a charge of −3 may have been missed."], "on_the_method": {"known_error": "This sort of defect wasn't checked systematically, but donors' levels deeper than 0.1 eV were 0.3 eV from measured ones on average, and anion vacancies' 0.5 eV."}}, "run_times": {"this_property": ["Our DFT code, r²SCAN single point (18 atoms, 24 k-points): 15 s on 4 vCPUs (AMD EPYC).", "Our DFT code, HSE06 single point with band energies (18 atoms, 60 k-points, bands at 3 k-points): 4.1 min on 32 vCPUs (Intel Xeon).", "Our DFT code, r²SCAN single point with band energies (18 atoms, 81 k-points, bands at 4 k-points): 27 s on 4 vCPUs (AMD EPYC).", "Our DFT code, r²SCAN DFPT Γ-point phonons, permittivity and Born charges with their ground state (18 atoms, 81 k-points, further k-points of its own for the field's response): 2.9 min on 16 vCPUs (AMD EPYC).", "Our DFT code, r²SCAN DFPT Γ-point phonons with their ground state (18 atoms, 240 k-points): 4.5 min on 16 vCPUs (AMD EPYC).", "pydefect, finite-size charge corrections, 22 runs: 2 to 5 s each on 4 vCPUs, summing to 67 s.", "Its runs, timed or not, include those on the perfect crystal, and the semilocal search for the defect's structures."]}}